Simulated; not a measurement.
{"formula": "Na3Cm2(BO3)3", "space_group": "Amm2", "property": "altermagnetism and spin splitting", "method": {"name": "r²SCAN", "program": "dft", "known_error": "Its classing of a given order agreed with a second analysis for all 137 antiferromagnets in our tests, and r²SCAN overstated the largest splitting by 40% in the one metal that we set against photoemission (Yang et al., arXiv:2405.12575)."}, "notes": ["These values belong to the calculated collinear order, which may well not be the real one, and another order would have others.", "The remaining notes are on the crystal's structure and ground state.", "Nearly all the compounds of Cm from which the hull is built are copies of like elements' compounds, so a missing competing phase is likelier than usual.", "The gap in r²SCAN is typically 20 to 30% too narrow, by our tests.", "With spin–orbit coupling a gap in r²SCAN is usually too narrow, so it needn't be nearer the real one than the gap without.", "r²SCAN can choose the wrong magnetic order, or give one to a crystal that really has none."], "caution": "Some of these results are doubtful; see the notes after them.", "structure": {"cell": {"a": 5.104, "b": 11.181, "c": 7.043}, "sites": [["Na", "2a", 0, 0, 0], ["Na", "2a", 0, 0, 0.4307], ["Na", "2b", 0.5, 0, 0.6808], ["Cm", "4e", 0.5, 0.2115, 0.3123], ["B", "2b", 0.5, 0, 0.089], ["B", "4d", 0, 0.2187, 0.6361], ["O", "2b", 0.5, 0, 0.2864], ["O", "4d", 0, 0.1688, 0.2155], ["O", "4e", 0.5, 0.1063, 0.9941], ["O", "8f", 0.2348, 0.161, 0.6033]], "relaxed_in": "r²SCAN", "starting_structure": "a guess, made by putting other elements into another crystal's structure, with its cell estimated from like compounds, by learned potentials and a fit to DFT's volumes"}, "values": {"is_altermagnet": true, "largest_spin_moment_within_a_sphere_μB": 6.45, "wave_type": "d", "mean_splitting_in_the_top_1_eV_of_filled_states_eV": 0.03, "mean_splitting_in_the_bottom_1_eV_of_empty_states_eV": 0.008, "largest_splitting_in_those_filled_states_eV": 0.316, "is_clearly_below_other_sorts_of_order": false, "best_other_order_less_best_altermagnet_meV_per_magnetic_atom": -0.1}, "ground_state": {"method": "r²SCAN", "program": "dft", "energy_above_hull_meV_per_atom": 0, "magnetic_order": "antiferromagnetic"}, "notes_on_the_results": {"notes": ["In the calculated order, spins are opposed in all of the Cm–Cm pairs at 3.63 Å and in all at 4.73 Å. The real crystal's pattern can be another.", "It is an altermagnet, of d-wave type. No translation or inversion takes one spin's atoms to the other's, but a twofold rotation does. So the two spins' bands are split, with a sign that changes across two surfaces through Γ. Of the orders that were searched, the best that isn't an altermagnet lies within 0.5 meV per Cm of it, which is too close to rank. That compares the best order of each sort on the structure and k-points of the search's rougher runs, and so leaves out what each gains by relaxing. An order that alternates from cell to cell is no altermagnet. For each of the 5 distinct ways to double the cell, the one that is most like this order was also run, with no atom moved from this order's own relaxed structure. The lowest of those, which alternates across the (100) planes, lies within 0.5 meV per Cm of it, which is too close to rank. The energy that is given for the best other order counts the lowest of the doubled cells too.", "The splittings leave out spin–orbit coupling, and are between each band and the same band of the other spin at its k-point. A mean splitting is over a mesh of 1,009 k-points that is skewed to keep off the planes where symmetry allows no splitting. The largest splitting found in the top 1 eV of the filled states is 0.32 eV, between −0.53 and −0.21 eV from the valence top, at the zone-boundary point k = (0.5, 0.5, 0.5). Bands are paired in order of energy, which understates a splitting where they cross. Here k is in the reciprocal axes of the conventional cell."]}, "run_times": {"this_property": ["r²SCAN single point with band energies, 2 runs (17 atoms, 192 k-points, bands at 252 k-points, spin-polarised): 2.0 min each on 16 vCPUs (Intel Xeon).", "r²SCAN single point, 6 runs (spin-polarised): from 34 s (17 atoms, 128 k-points) to 86 s (34 atoms, 64 k-points) on 16 vCPUs (Intel Xeon), summing to 7.2 min.", "Together these used 3.0 vCPU-hours."]}}